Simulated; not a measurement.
{"formula": "HfZr2Fe9", "space_group": "R-3m", "property": "magnetic moments under pressure", "method": {"name": "r²SCAN, from cells of slightly less and more volume with the shape and atoms relaxed, at 0 K", "program": "dft", "known_error": "In our tests of r²SCAN on three strongly magnetic metals, the net moment's fall with pressure was within 12% of the measured one in two of them, but three times too small in YFe₂, and in 29 crystals whose d ln m/d ln V was 1 or more, another meta-GGA found no magnetic order in half, and typically differed by a factor of two in the rest."}, "notes": ["The values leave out spin–orbit coupling.", "The remaining notes are on the crystal's structure and ground state.", "r²SCAN puts the magnetic metals Cr, Fe and Co too low in energy beside many of their compounds, so one that has been made can seem unstable, most of all where that element is among its competing phases.", "r²SCAN can give a metal moments that are too large, or that the real one lacks, and can choose the wrong order."], "values": {"log_moment_slope_with_log_volume": 0.91, "hydrostatic_bulk_modulus_GPa": 156}, "structure": {"cell": {"a": 4.954, "c": 23.991}, "sites": [["Hf", "3a", 0, 0, 0], ["Zr", "6c", 0, 0, 0.1416], ["Fe", "3b", 0, 0, 0.5], ["Fe", "6c", 0, 0, 0.333], ["Fe", "18h", 0.166, 0.834, 0.2504]], "relaxed_in": "r²SCAN", "starting_structure": "a calculated one from the Alexandria database"}, "ground_state": {"method": "r²SCAN", "program": "dft", "energy_above_hull_meV_per_atom": 39, "magnetic_order": "ferrimagnetic"}, "notes_on_the_results": {"notes": ["With 2% less and more volume (steps of 0.02 in ln V), and the shape and atoms relaxed, in the same magnetic order, the pressure changes by +3.28 and −2.96 GPa, which is a bulk modulus of 156 GPa. Each 1% of volume changes a by 0.34% and c by 0.31%.", "The integral of the spin density's size, which is 2.29 μB per atom, changes by −1.81% when squeezed and by +1.84% when stretched, so d ln m/d ln V is 0.91. The net moment changes by −0.119 and +0.139 μB per formula unit."]}, "run_times": {"this_property": ["r²SCAN relaxation in a fixed cell, 5 runs (12 atoms, 500 k-points, spin-polarised): from 20 s (2 steps) to 30 s (3 steps) on 16 vCPUs (AMD EPYC), summing to 2.1 min."]}}